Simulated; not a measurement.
{"formula": "CsAg2TcCl8", "space_group": "P-1", "property": "orbital make-up of the electronic states", "method": {"name": "r²SCAN+rVV10, with Löwdin's projections of the states", "program": "our DFT code", "known_error": "In our tests on 61 crystals, our DFT code and VASP agreed within 0.05 eV on a centre and 1 point on a share nine times in ten, but another choice of orbitals often changes a share by 10 to 60% of itself, and typically moves a centre by 0.1 eV, or by 0.3 for an early metal's d and 0.7 for a metal's p."}, "notes": ["Our DFT code projects the states on free atoms' orbitals, made orthogonal by Löwdin's method, and our own script averages over energy, so counts and shares are approximate.", "A shell's centre is the mean energy of the middle 80% of its filled states, over all its element's atoms, and its marks are the means around their 10% and 90% points. Its count includes its share of the bonds, so a formally empty shell has one too.", "Energies are from the valence-band top, and states are counted down to −12 eV, or −17 for Cs 5p and Cl 3p. A shell may have gaps between its marks, so its centre is a mean and needn't be a level. Weight in a distant band can pull a mark far out, and the centre too.", "The shares of the highest filled and the lowest empty state are means over any states that are degenerate with them. Those within 0.3 eV can differ, since a flatter band nearby can outweigh that state.", "The rest of the states lies in shells that aren't named, such as most elements' outer s, or in no orbital, as between the atoms. Most metals' empty p shells aren't projected on, so their neighbours' counts and shares take in part of that weight.", "The empty d shell of Cs isn't projected on, so the other atoms' shares take in part of that weight.", "These states are calculated without spin–orbit coupling, which would split Cs 5p.", "The remaining notes are on the crystal's structure and ground state.", "Without a U, the gap in r²SCAN+rVV10 of a compound with moments on an open d shell can be several times too narrow.", "r²SCAN+rVV10 can choose the wrong magnetic order, or give one to a crystal that really has none."], "structure": {"cell": {"a": 6.379, "b": 6.649, "c": 7.855, "alpha": 75.88, "beta": 85.89, "gamma": 90.63}, "sites": [["Cs", "1a", 0, 0, 0], ["Ag", "2i", 0.4408, 0.4886, 0.2111], ["Tc", "1g", 0, 0.5, 0.5], ["Cl", "2i", 0.0951, 0.5209, 0.7807], ["Cl", "2i", 0.2728, 0.7451, 0.373], ["Cl", "2i", 0.2344, 0.229, 0.4994], ["Cl", "2i", 0.4931, 0.2106, 0.0596]], "relaxed_in": "r²SCAN+rVV10", "starting_structure": "a calculated one from the Alexandria database"}, "values": {"filled_shells": {"Cs 5p": {"electrons_per_atom": 6.0, "centre_eV": -6.92, "lower_mark_eV": -7.0, "upper_mark_eV": -6.5}, "Ag 4d": {"electrons_per_atom": 9.7, "centre_eV": -2.83, "lower_mark_eV": -4.3, "upper_mark_eV": -1.1}, "Tc 4d": {"electrons_per_atom": 5.1, "centre_eV": -3.45, "lower_mark_eV": -5.1, "upper_mark_eV": -0.8}, "Cl 3p": {"electrons_per_atom": 5.4, "centre_eV": -2.77, "lower_mark_eV": -4.7, "upper_mark_eV": -1.0}}, "shares_within_0.3_eV_of_the_valence_band_top_percent": {"Cl 3p": 60, "Ag 4d": 35, "Tc 4d": 2, "the rest": 2}, "shares_within_0.3_eV_of_the_conduction_band_bottom_percent": {"Cl 3p": 59, "Ag 4d": 38, "Tc 4d": 1, "the rest": 2}, "shares_of_the_highest_filled_state_percent": {"Cl 3p": 62, "Ag 4d": 33, "Tc 4d": 3, "the rest": 1}, "shares_of_the_lowest_empty_state_percent": {"Cl 3p": 58, "Ag 4d": 39, "the rest": 3}}, "ground_state": {"method": "r²SCAN+rVV10", "program": "our DFT code", "energy_above_hull_meV_per_atom": 53, "magnetic_order": "antiferromagnetic"}, "notes_on_the_results": {"notes": ["The highest energy at which Cs 5p holds most of the states is −6.83 eV, and the next band begins 1.55 eV above that."]}, "run_times": {"this_property": ["Our DFT code, r²SCAN+rVV10 single point with density of states (24 atoms, 4×4×4 k-mesh, 392-point k-mesh for the density of states, spin-polarised): 9.3 min on 16 vCPUs (Intel Xeon)."]}}